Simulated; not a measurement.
{"formula": "Ba2CuF6", "space_group": "Cmce", "property": "magnetic ground state among collinear orders", "method": {"name": "r²SCAN", "program": "dft", "known_error": "On insulators without a U in our tests, it told rightly whether a magnet has a net moment or is an antiferromagnet in 124 of 135, missed measured ordered moments by 0.4 μB on average, and gave an order to 9 of 22 that really have none."}, "notes": ["The moments are spins alone, and a site's is that within a sphere whose radius is about 0.4 of its atom's shortest bond.", "A label such as F1 counts that element's sites, in the structure's order."], "caution": "Some of these results are doubtful; see the notes after them.", "structure": {"cell": {"a": 15.785, "b": 5.831, "c": 5.924}, "sites": [["Ba", "8d", 0.35, 0, 0], ["Cu", "4a", 0, 0, 0], ["F", "8d", 0.1188, 0, 0], ["F", "8e", 0.25, 0.248, 0.25], ["F", "8f", 0, 0.2843, 0.1687]], "relaxed_in": "r²SCAN", "starting_structure": "a measured one from the Crystallography Open Database"}, "values": {"magnetic_order": "ferromagnetic", "kind_of_order_is_decided_in_this_method": false, "net_moment_μB_per_formula_unit": 1.0, "magnetisation_T": 0.085, "site_moments_μB": {"Cu": 0.76, "F1": 0.06, "F3": 0.06}, "list_of_orders": [{"order": "spins opposed in none of the Cu–Cu pairs at 4.16 Å and all at 8.41 Å", "energy_meV_per_magnetic_atom": -0.1}, {"order": "parallel spins", "energy_meV_per_magnetic_atom": 0}, {"order": "spins opposed in 1/4 of the Cu–Cu pairs at 4.16 Å and 1/4 at 8.41 Å", "energy_meV_per_magnetic_atom": 3.7}, {"order": "spins opposed in half of the Cu–Cu pairs at 4.16 Å and half at 8.41 Å", "energy_meV_per_magnetic_atom": 7.0}, {"order": "spins opposed in all of the Cu–Cu pairs at 4.16 Å and all at 8.41 Å", "energy_meV_per_magnetic_atom": 14.4}]}, "ground_state": {"method": "r²SCAN", "program": "dft", "energy_above_hull_meV_per_atom": 0}, "notes_on_the_results": {"notes": ["By their coarse meshes of k-points, the list's energies can be several meV off.", "The crystal's relaxation moved far from the starting structure.", "The magnetic order is undecided, since the lowest states are too close to rank with confidence. One of them has opposed spins and no net moment, and the values are for another. The pairs that F bridges at over 140° are Cu–F–Cu at 4.16 Å (154°).", "This is the lowest state found from ten collinear starts. The list's distances and energies, per Cu, are from rougher runs with fewer k-points, on the structure relaxed from parallel spins. With the full k-points, and relaxed only where that promised a gain, the best other state lies within 0.1 meV per Cu of it. The list leaves out further states, from +7.0 up.", "Without a U, the gap in r²SCAN of a compound with moments on an open d shell can be several times too narrow."]}}